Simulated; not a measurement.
{"step": "NH3* → NH2* + H*", "covered_by": "F*, 12 in the cell, or 10.8 a nm²", "face": "Mo(321)", "about": "Part of a network of reactions for the thermal atomic layer deposition of Mo on itself. The slab was cut from the crystal at rev-vdW-DF2's lattice (a = 3.149 Å), and is 8.2 Å thick, with its lowest 45% of atoms held. It has narrow (110) terraces, between close-packed steps. In rev-vdW-DF2's tests of this slab with Cl, CO and an adatom, a finer k-mesh than the energies' moved an energy of adsorption by up to 0.02 eV (0.9%), a wider cell (where the site was the same) by 0.010 eV (0.5%), and more held layers by 0.007 eV (0.4%), where the percentages are of those energies' mean size.", "method": "Plane-wave PAW DFT in our DFT code. rev-vdW-DF2 made the structures and vibrations, from starts that learned potentials proposed, and r²SCAN+rVV10, optB88-vdW and RPBE are single points on those structures. optB88-vdW is close kin to rev-vdW-DF2, so their agreement shows little. RPBE has no dispersion, so it binds large fragments too weakly, to the slab and to each other. A star marks what is adsorbed. Energies are electronic, with no zero-point energy unless they say so. PET-MAD ran with D3 dispersion. The slab is Mo66, with its lowest 30 atoms held, in a cell of 1.11 nm² by 25 Å, with a dipole correction. Its k-mesh is 2×2 shifted for structures and 3×3 for energies, which are extrapolated from a Gaussian smearing of 0.2 eV. Each energy had a search for lower electronic states. rev-vdW-DF2's also tested for a magnet, and the other methods have spin only where it found one. In a bond or a structure the slab's atoms are marked (s) and the layer's (l), and z is from the slab's highest atom under the layer alone. Atoms count as bonded within 1.22 times the sum of their covalent radii plus 0.1 Å, and hollows of different stacking aren't told apart. Wavenumbers are with the slab held still, so by the reduced mass the stretch of a bond to one of its atoms is too low, by up to about half where that atom is much the lighter. The layer is held still too, so the stretch of a heavy atom's bond to one of its light atoms can be several times too low. The layer's copies are spectators, and whatever the equation names is added to them. Every structure has that same count, which stay whole on the slab but are arranged anew, and its energy is taken against the layer alone, as its own search arranged it, which needn't be the lowest way. What is added can squeeze the spectators into the rest of a small cell, which can cost more than on a wide face at this coverage. Only a metal atom that is added, bare or in a complex, may bond to spectators, and not if one of its ligands is their like. Any other bond to one counts as another species, and so as another step. Whether such a layer would form, or last at a process's temperature, isn't tested here. Each reactant and product is at its lowest found, in a cell of its own with the whole layer.", "the_layer_alone_in_rev-vdW-DF2": {"copies_by_their_bonds": {"F to 2 Mo": 6, "F to 3 Mo": 6}}, "search": "The learned potential PET-MAD began 18 scans and 40 guesses with the bonds half made, tried tops in 112 further arrangements of the spectators, and refined the lowest. DFT tried 3 of its lowest paths, and a lower one may exist. Moves between sites, of the spectators too, are taken to be faster than the step.", "known_errors": ["Against 15 barriers of small molecules on Ru, Rh, Ir and NiAl, derived from measurements (three are those of functionals that match molecular beams, one of them RPBE), the mean absolute error was 0.41 eV (46% of the mean size) in rev-vdW-DF2, 0.50 (55%) in r²SCAN+rVV10, 0.35 (39%) in optB88-vdW and 0.16 (18%) in RPBE. On average rev-vdW-DF2 put the 7 from the gas 0.56 eV (77%) too low, the 5 splittings on the surface 0.29 eV (31%) too low and the 3 recombinations 0.28 eV (22%) too high. In rev-vdW-DF2, 29 differences between them of over 0.2 eV (0.87 on average) were 58% off, and 86% had the right sign. So rev-vdW-DF2 missed our pass mark (0.2 eV and 25%, with differences under 50% off and 85% right in sign). RPBE met it. Trends between faces are barely tested. No measured case had a halogen, a precursor or a large ligand, or was on Mo or a silicide.", "That check is of clean faces. Among spectators only two values were checked, water's binding among O on Ru and CO's barrier to burning among O on Rh (with 0.44 of a layer, against the measured 0.5), and the mean absolute error was 0.18 eV (20% of the mean size) in rev-vdW-DF2, 0.33 (37%) in r²SCAN+rVV10, 0.18 (21%) in optB88-vdW and 0.27 (30%) in RPBE. These are too few for a pass.", "A lower arrangement may exist. A fragment that is no step's reactant has seldom had such a start.", "Of 161 random states and tops on covered faces, a search twice as long from another seed found one lower by over 0.1 eV for 29 (18%), by 1.12 eV at most, and only a higher one for 25. It found one for 1 of the 2 that had none.", "In 14 random cases with no spin in the narrower cells, VASP's r²SCAN+rVV10 gave the saddles' heights over their two ends within 0.008 eV of this program's on average (1.0% of their mean size), and 0.04 eV at worst."], "outcome": "The top is a saddle that was converged on DFT's forces, with a negative curvature along its mode. DFT relaxations from its two sides gave the structures before and after it. Those could stop at 0.05 eV/Å, so either may be a shelf and no true minimum.", "top_above_the_reactants_eV": {"covered": {"rev-vdW-DF2": 0.99, "r²SCAN+rVV10": 1.01, "optB88-vdW": 1.11, "RPBE": 1.25, "range": "0.26 eV, 24% of their mean size (0.12 eV without RPBE)"}, "clean": {"rev-vdW-DF2": 0.65, "r²SCAN+rVV10": 0.62, "optB88-vdW": 0.68, "RPBE": 0.74}}, "top_above_the_free_molecule_eV": {"covered": {"rev-vdW-DF2": 0.18, "r²SCAN+rVV10": 0.14, "optB88-vdW": 0.26, "RPBE": 0.97, "range": "0.83 eV, 214% of their mean size (0.12 eV without RPBE)", "signs": "agree"}, "clean": {"rev-vdW-DF2": -0.54, "r²SCAN+rVV10": -0.67, "optB88-vdW": -0.51, "RPBE": -0.02}}, "top_above_the_products_eV": {"covered": {"rev-vdW-DF2": 1.17, "r²SCAN+rVV10": 1.31, "optB88-vdW": 1.21, "RPBE": 1.15, "range": "0.16 eV, 13% of their mean size (0.14 eV without RPBE)"}, "clean": {"rev-vdW-DF2": 1.95, "r²SCAN+rVV10": 2.09, "optB88-vdW": 1.99, "RPBE": 1.98}}, "reaction_energy_eV": {"covered": {"rev-vdW-DF2": -0.18, "r²SCAN+rVV10": -0.3, "optB88-vdW": -0.11, "RPBE": 0.1, "range": "0.40 eV, 232% of their mean size (0.19 eV without RPBE)", "signs": "differ, but only by RPBE's"}, "clean": {"rev-vdW-DF2": -1.3, "r²SCAN+rVV10": -1.47, "optB88-vdW": -1.31, "RPBE": -1.24}}, "rise_of_the_top_from_the_clean_face_eV": {"rev-vdW-DF2": 0.72, "r²SCAN+rVV10": 0.81, "optB88-vdW": 0.76, "RPBE": 0.99, "range": "0.27 eV, 33% of their mean size (0.09 eV without RPBE)", "signs": "agree"}, "rates": {"about": "By transition-state theory, at kT/h over the highest in free energy of the top and the two sides, with no tunnelling, diffusion or count of equivalent paths. Where two fragments meet, a constant is per site, and is to be multiplied by both coverages. The adsorbate's atoms vibrate harmonically on a rigid slab, with imaginary modes and those under 50 cm⁻¹ raised to that, which understates the entropy of what is loosely bound. They leave out the layer's own vibrations and the entropy of its arrangements.", "°C": [200, 300, 400], "forward": {"rev-vdW-DF2_zero_point_change_to_the_top_eV": -0.17, "rev-vdW-DF2_prefactor_over_the_top_at_300_°C_per_s": "1.2e+12", "log10_rate_constant_per_s": {"rev-vdW-DF2": [3.3, 4.8, 5.9], "r²SCAN+rVV10": [3.1, 4.7, 5.8], "optB88-vdW": [2.1, 3.8, 5.1], "RPBE": [0.6, 2.6, 4.0], "range": [2.7, 2.2, 1.9], "range_without_RPBE": [1.2, 1.0, 0.8]}}, "backward": {"rev-vdW-DF2_zero_point_change_to_the_top_eV": -0.04, "rev-vdW-DF2_prefactor_over_the_top_at_300_°C_per_s": "1.1e+13", "log10_rate_constant_per_s": {"rev-vdW-DF2": [0.9, 3.0, 4.6], "r²SCAN+rVV10": [-0.6, 1.8, 3.5], "optB88-vdW": [0.4, 2.7, 4.3], "RPBE": [1.1, 3.2, 4.7], "range": [1.7, 1.4, 1.2], "range_without_RPBE": [1.5, 1.2, 1.1]}}, "from_the_gas": {"about": "Of an ideal gas that is trapped at every collision, and then either leaves or takes this step, on 15 sites a nm². It assumes a free way to where the path begins, which may be a ready hole in the layer, so the real chance may be orders of magnitude lower.", "collisions_per_site_and_s_at_10_Pa": [20000.0, 18000.0, 16000.0], "log10_chance_per_collision_if_the_way_in_is_free": {"rev-vdW-DF2": [-5.2, -4.9, -4.6], "r²SCAN+rVV10": [-4.7, -4.5, -4.3], "optB88-vdW": [-6.0, -5.5, -5.2], "RPBE": [-13.6, -11.8, -10.6], "range": [8.9, 7.3, 6.3], "range_without_RPBE": [1.3, 1.0, 0.9]}}}, "in_rev-vdW-DF2": {"apart": {"NH3*": "N to 1 Mo", "H*": "H to 3 Mo", "NH2*": "N to 2 Mo"}, "along_the_path": {"before": {"eV_against_the_top_on_the_structures_mesh": -0.94, "parting_N1–H3_Å": 1.03, "bonded": "N to 1 Mo"}, "top": {"eV_against_the_top_on_the_structures_mesh": 0.0, "parting_N1–H3_Å": 1.38, "bonded": "N to 2 Mo; H to 1 Mo"}, "after": {"eV_against_the_top_on_the_structures_mesh": -0.54, "parting_N1–H3_Å": 2.08, "bonded": "N to 2 Mo; H to 3 Mo"}}, "at_the_top": {"bonds_to_the_slab_Å": {"N1–Mo(s)": [2.21, 2.33], "H3–Mo(s)": [1.95]}, "own_bonds_Å": {"N1–H2": 1.03, "N1–H4": 1.03}, "bader_charge_e": -0.29, "bader_charges_e": {"N1": -1.07, "H2": 0.39, "H3": -0.02, "H4": 0.42}, "work_function_eV": {"the_layer_alone": 5.55, "with_it": 5.55}, "wavenumbers_cm-1": "1174i 271 351 440 604 695 889 1075 1396 1518 3293 3375", "to_the_nearest_spectators_Å": ["H4–F(l) 1.99", "H3–F(l) 2.44", "N1–F(l) 2.63"], "structure_Å": "N1 0.00 0.00 0.79; H2 0.51 -0.59 1.46; H3 1.07 0.46 0.05; H4 -0.25 0.87 1.28; Mo(s) 0.14 -0.18 -1.53; Mo(s) -1.85 -0.90 0.01; F(l) -0.74 2.57 0.36; F(l) 3.09 1.18 1.21; F(l) -1.13 -2.25 1.56"}}, "doubts": ["The barrier to getting through the layer from the gas has no estimate here, and may be what limits this step."], "run_times": ["a search for a fragment's layers with the learned potential PET-MAD (92 atoms): 2,393 s on 16 vCPUs (AMD EPYC).", "anneals by molecular dynamics, and relaxations with a learned potential, and not DFT (78 atoms): 131 s on one shared H100.", "relaxations with a learned potential, and not DFT (78 atoms): 2 s on one shared H100.", "rev-vdW-DF2 relaxation of a slab in our DFT code, 4 runs (78 atoms): 88 to 220 s each on 16 vCPUs (AMD EPYC).", "rev-vdW-DF2 single point on a slab in our DFT code, with a search for lower electronic states, 3 runs (78 to 82 atoms): 23 to 2,038 s each on 16 vCPUs (AMD EPYC, Intel Xeon).", "a search for a fragment's poses with the learned potential PET-MAD (70 atoms): 137 s on 16 vCPUs (AMD EPYC).", "a search for a step's saddles with the learned potential PET-MAD, 2 runs (70 to 82 atoms): 1,187 to 1,230 s each on 16 vCPUs (AMD EPYC).", "a search for a fragment's poses among spectators with the learned potential PET-MAD (82 atoms): 248 s on 16 vCPUs (Intel Xeon).", "rev-vdW-DF2 search for a saddle and its ends in our DFT code, with the learned potential PET-MAD choosing the steps (82 atoms): 878 s on 16 vCPUs (AMD EPYC).", "r²SCAN+rVV10 single point on a slab in our DFT code, with a search for lower electronic states, 2 runs (78 to 82 atoms): 198 to 237 s each on 16 vCPUs (AMD EPYC).", "optB88-vdW single point on a slab in our DFT code, with a search for lower electronic states, 2 runs (78 to 82 atoms): 85 to 94 s each on 16 vCPUs (AMD EPYC, Intel Xeon).", "RPBE single point on a slab in our DFT code, with a search for lower electronic states, 2 runs (78 to 82 atoms): 56 to 89 s each on 16 vCPUs (AMD EPYC, Intel Xeon).", "rev-vdW-DF2 force constants of an adsorbate by finite differences in our DFT code (82 atoms): 1,075 s on 16 vCPUs (Intel Xeon)."]}